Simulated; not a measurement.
{"title": "Cr dissolved in W₂C", "series": ["Cr in conducting carbides, between the sites", "Cr in conducting carbides, on a metal's site", "Guests in W₂C, between the sites", "Guests in W₂C, on the W site"], "method": "Plane-wave PAW DFT in our DFT code, in a neutral periodic cell of the ideal crystal, of fixed size, at 0 K, with no zero-point energy or spin–orbit coupling. The learned potential PET-OMat-S 1.0 proposed starting structures, and gives none of the values. r²SCAN relaxed them with quicker settings: a 2×2×2 k-mesh, a smearing of 0.2 eV, coarser grids, larger cores for a host's late metals, and plane waves that fade out around 390 eV. r²SCAN's energies are single points at those structures, on a 6×6×6 mesh (interpolated from a coarser one) with that cutoff at 510 eV and a search for lower electronic and magnetic states, and are extrapolated from a smearing of 0.1 eV to none. PBEsol, RPBE and optB86b-vdW gave single points on the coarse mesh, with spin only where r²SCAN has moments and with those structures stretched to each one's own lattice, and take r²SCAN's correction for the mesh.", "definitions": "A solution energy is that of putting one guest atom in the crystal, and is positive where that costs energy. The guest comes from body-centred cubic Cr, begun antiferromagnetic, whose atoms' moments, in μB, are 2.5 in r²SCAN, 0.0 in PBEsol, 1.4 in RPBE and 0.8 in optB86b-vdW. A removed host atom goes to a reservoir at either of two limits. Each is where the host meets that pure element (body-centred cubic W; diamond) or, if that comes first, where the other element's vacancies cost nothing. Each method has its own limits, which are named as in r²SCAN. These are outer bounds, which ignore antisites, the host's other compounds and any that the guest would form. A relaxation volume is by how much the defect would swell the crystal at a fixed shape (which the bulk modulus also assumes), from the cell's pressure. The strain energy is roughly what that swelling would take off the solution energy, and hasn't been taken off. A route's highest saddle includes the making of any vacancy, and so is its activation energy in equilibrium, along its easiest direction. Routes and sites that aren't listed aren't compared, and may be lower.", "known_errors": "These solution energies haven't been checked against measurements. Interstitials' barriers in compounds haven't been checked against measurements. In compounds, activation energies were on average 51% off the measured ones, and 9 of 10 were too high. That misses our mark for the values. In tests, a final mesh 1.6 times as dense moved 9 solution energies by 0.03 eV on average (0.9% of their size, and 0.06 eV at most). Cells of twice the size moved 15 solution energies by 0.05 eV on average (1.4% of their size, and 0.19 eV at most). VASP in our DFT code's place moved 9 solution energies by 0.01 eV on average (0.3% of their size, and 0.03 eV at most).", "host": {"name": "W₂C", "structure": "ε-Fe₂N type, a hexagonal metal with half its octahedral holes filled", "space_group": "P-31m (162)", "r²SCAN lattice constants, Å": [5.226, 5.226, 4.745], "r²SCAN bulk modulus, GPa": 352, "supercell": "108 sites, at least 11.48 Å from their images", "formation energy, eV per atom": {"r²SCAN": -0.03, "PBEsol": -0.08, "RPBE": -0.05, "optB86b-vdW": -0.07}, "r²SCAN mean Bader charges, e": {"W": 0.89, "C": -1.78}, "r²SCAN chemical potentials, in eV from the pure elements'": {"W-rich": {"W": 0.0, "C": -0.08}, "C-rich": {"W": -0.04, "C": 0.0}}}, "sites": {"on the W site": {"solution energy, eV": {"against pure W": {"r²SCAN": -0.06, "PBEsol": 0.08, "RPBE": -0.04, "optB86b-vdW": 0.04}, "W-rich": {"r²SCAN": -0.06, "PBEsol": 0.06, "RPBE": -0.07, "optB86b-vdW": 0.02}, "C-rich": {"r²SCAN": -0.1, "PBEsol": -0.04, "RPBE": -0.12, "optB86b-vdW": -0.06}}, "agreement": "r²SCAN, PBEsol, RPBE and optB86b-vdW put its value against pure W from -0.06 to 0.08 eV, a spread of 233% of r²SCAN's value, and differ on its sign.", "in r²SCAN": {"guest's nearest atoms' distances, Å": {"C": [2.04, 2.07, 2.07]}, "guest's Bader charge, e": 0.97, "guest's Bader volume, Å³": 10.1, "guest's moment, μB": 2.3, "relaxation volume, Å³": -2.0, "guest's moment in the other methods, μB": {"PBEsol": 1.05, "RPBE": 1.62, "optB86b-vdW": 1.27}, "those distances in the perfect crystal, Å": {"C": [2.1, 2.12, 2.12]}, "guest's distance from the site, Å": 0.02, "largest move of a host atom, Å": 0.07, "strain energy of the fixed cell, eV": 0.0, "atoms around the guest (x y z from it, Å)": "C -0.85 -1.48 1.11; C 1.71 -0.03 -1.17; C -0.88 1.47 -1.18; W -1.74 -0.03 2.32; W 0.85 -1.52 2.32; W 0.86 1.50 -2.38; W 0.88 1.53 2.36; W -1.75 0.03 -2.43; W 0.90 -1.51 -2.43; W -0.03 3.00 -0.01; W 2.61 1.48 -0.01; W -2.62 1.50 -0.02; W 2.61 -1.52 -0.02; W -2.63 -1.53 0.00; W -0.01 -3.05 0.00"}}, "added, as an interstitial": {"solution energy, eV": {"r²SCAN": 4.33, "PBEsol": 4.06, "RPBE": 4.12, "optB86b-vdW": 3.9}, "agreement": "r²SCAN, PBEsol, RPBE and optB86b-vdW put it from 3.90 to 4.33 eV, a spread of 10% of r²SCAN's value.", "in r²SCAN": {"form": "The guest lies off the sites, 1.58 Å from the nearest.", "guest's nearest atoms' distances, Å": {"C": [2.13, 2.27, 2.29, 2.29], "W": [2.27, 2.36, 2.36, 2.63, 2.63, 2.73]}, "guest's Bader charge, e": 0.57, "guest's Bader volume, Å³": 9.0, "guest's moment, μB": 0.0, "relaxation volume, Å³": 11.1, "atoms around the guest (x y z from it, Å)": "C -0.27 0.47 2.06; C -0.29 0.51 -2.19; W 0.80 -1.38 1.62; C 2.14 -0.82 -0.01; C -0.36 -2.26 -0.01; W 1.70 0.81 -1.42; W -1.56 -1.06 -1.42; W 0.60 2.24 1.24; W -2.24 0.60 1.24; W -1.22 2.12 -1.21; W 1.37 -2.37 -1.17; C 2.33 2.18 0.02; C -3.05 -0.93 0.02; W 3.13 0.61 1.17; W -2.09 -2.40 1.17", "strain energy of the fixed cell, eV": 0.1}}}, "compared": {"W-rich": {"lowest of these sites": {"r²SCAN": "W site", "PBEsol": "W site", "RPBE": "W site", "optB86b-vdW": "W site"}, "each route's highest saddle over the guest on its lowest site, eV": {"as an interstitial": {"r²SCAN": 5.54, "PBEsol": 5.16, "RPBE": 5.27, "optB86b-vdW": 5.0}, "by W vacancies": {"r²SCAN": 4.03, "PBEsol": 4.21, "RPBE": 3.75, "optB86b-vdW": 3.99}}, "lowest of these routes": {"r²SCAN": "by W vacancies", "PBEsol": "by W vacancies", "RPBE": "by W vacancies", "optB86b-vdW": "by W vacancies"}}, "C-rich": {"lowest of these sites": {"r²SCAN": "W site", "PBEsol": "W site", "RPBE": "W site", "optB86b-vdW": "W site"}, "each route's highest saddle over the guest on its lowest site, eV": {"as an interstitial": {"r²SCAN": 5.58, "PBEsol": 5.26, "RPBE": 5.32, "optB86b-vdW": 5.08}, "by W vacancies": {"r²SCAN": 3.99, "PBEsol": 4.1, "RPBE": 3.7, "optB86b-vdW": 3.91}}, "lowest of these routes": {"r²SCAN": "by W vacancies", "PBEsol": "by W vacancies", "RPBE": "by W vacancies", "optB86b-vdW": "by W vacancies"}}}, "run_times": ["r²SCAN relaxation of the perfect supercell, in our DFT code (108 atoms): 67 s on 16 vCPUs (AMD EPYC).", "r²SCAN single points at the full cutoff, on the fine mesh with a search for lower electronic states, and on the coarse mesh, in our DFT code (108 atoms): 672 s on 32 vCPUs (AMD EPYC).", "single points in PBEsol, RPBE, optB86b-vdW, in our DFT code (108 atoms): 160 s on 8 vCPUs (AMD EPYC).", "relaxations of a reference crystal or molecule in each functional, in our DFT code, 8 runs (1 to 9 atoms): 5 to 92 s each on 8 vCPUs (AMD EPYC).", "a search for single sites' forms with the learned potential PET-OMat-S 1.0, which only proposes structures (108 atoms): 52 s on 4 vCPUs (Intel Xeon).", "r²SCAN relaxations of one site, in our DFT code (108 atoms): 572 s on 8 vCPUs (Intel Xeon Platinum 8488C).", "r²SCAN single points at the full cutoff, on the fine mesh with a search for lower electronic states, and on the coarse mesh, in our DFT code, 5 runs (108 to 109 atoms): 31 to 48 s each on one H100.", "single points in PBEsol, RPBE, optB86b-vdW, in our DFT code, 2 runs (108 to 109 atoms): 28 to 56 s each on one H100.", "a search for forms and paths with the learned potential PET-OMat-S 1.0, which only proposes structures (109 atoms): 938 s on 8 vCPUs (Intel Xeon).", "a stretch of the search for the lowest path, which is many r²SCAN relaxations and elastic bands, in our DFT code (109 atoms): 802 s on one H100."]}